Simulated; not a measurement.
{"material": "HfO2 with Ca on 3.12% of the cation sites and compensating vacancies on 1.56% of the O sites, as a (001) film at 0% biaxial strain", "series": ["Fluorite oxides with 1 Ca on cation sites and 1 anion vacancy, in a cell of 32 formula units, as a (001) film at 0% strain: the host changes", "HfO2 with 1 X on cation sites and 1 anion vacancy, in a cell of 32 formula units, as a (001) film at 0% strain: the element X changes", "HfO2 with n Ca on cation sites and n anion vacancies, in a cell of 32 formula units, as a (001) film at 0% strain: the number n changes", "HfO2 with 1 Ca on cation sites and 1 anion vacancy, in a cell of 32 formula units, as a (001) film: the strain changes"], "method": "Plane-wave PAW DFT in our DFT code, with static nuclei, in a neutral periodic cell of 32 formula units, Hf31CaO63. Structures were searched with the learned potential PET-MAD, which also proposed the steps, and relaxed on r²SCAN+rVV10's forces at the k-point (¼, ¼, ¼). Values in r²SCAN, PBEsol and LDA are each relaxed again in that functional, on its own lattice, and HSE06's are single points on the r²SCAN+rVV10 structures. Energies, gaps and charges are taken on four k-points that include Γ, after a search for lower electronic states, which also tries spin in the main method, and in the others if the gap is narrow. A gap is between the last filled and the first empty level there, a defect's included. The smooth cutoff is centred at 570 eV, or 510 eV in HSE06. The film is a bulk cell with no surfaces, whose plane is held at this strain from the same composition's stress-free polar phase (positive is tensile). It can stretch and shear out of that plane. The polar phase's long axis is a, its polar and spacer layers alternate along b, and its polar axis is c. Space groups are those of the pure oxides. Each phase was tested for a plateau by relaxing its atoms further, towards 0.001 eV/Å, and then its cell if they moved, and any fall of over 0.5 meV per formula unit was kept. The cations are in one fixed quasi-random arrangement. Coordinations are Hoppe's effective ones, with their weighted bond lengths. PET-MAD tried each compensating vacancy or guest anion on each site in turn, separately in each stress-free phase. The search for the tetragonal phase leans against forms in which Hf and Zr lose their eighth bond, and of two searches for a sevenfold phase, one that keeps it whole is preferred to one that half collapses. Each rival phase is clamped to the same plane, in the lowest of the orientations that fit it best. The polar phase has the film's named orientation, and is listed again in its own lowest one, which is the fair match for its rivals. Lattices are in the first one's axes. The orientations that are tried follow the pure phase's shape and symmetry, so with dopants or vacancies an untried one can lie lower. The other methods keep the main one's orientations, which needn't be their lowest, as the functionals differ in how far they favour a denser one. A phase that wasn't found may last in an orientation that fits less well. Two cells' levels are lined up by the mean electrostatic potential at their O atoms. There is no vibrational, surface or interface energy.", "known_errors": ["The checks against measurements give mean differences, for r²SCAN+rVV10 unless another method is named. Our marks were set beforehand. A value's is in brackets, and changes between compositions or stresses have to be within 50% of their size, with 80% going the right way.", "The polar phase's lattice constants, against measured ones of HfO2 with Ce, Y or Zr and of ZrO2: 0.6% off on 16 values (mark 1%). This met our marks.", "The HSE06 gap, against a film of Hf0.5Zr0.5O2: 6% too high on 1 value (mark 10%). This met our marks.", "The tetragonal phase's energy over the monoclinic's at 0 K, against the heats of that change in hot HfO2 and ZrO2: 28% too high on 2 values (mark 30%); the change is 98% off. This missed our marks.", "Whether the dopants with which one lab found a high remanent polarisation (Y, La, Sr, Ba, Nd, Sm and Er) favour polar over monoclinic HfO2, at 6.25%, more than those with a low one (Al, Ga, In, Mg, Co and Ni): 42 of 42 pairs go the right way. This met our marks. The order within either group wasn't tested.", "Which way HfO2's phases move with more Y, Sr, Ba, Mg or Ce, against experiment: 5 of 6 go the right way. This met our marks. The wrong one is Mg's.", "Other dopants weren't checked, nor the effects of vacancies or strain.", "VASP's r²SCAN+rVV10 differs by 6% on 23 energies (of 36 meV per formula unit on average).", "In undoped crystals, on 33 energies (of 47 meV per formula unit on average), the differences from the RPA are 6% for r²SCAN+rVV10, 33% for r²SCAN, 13% for PBEsol, 35% for LDA and 50% for HSE06.", "A doped cell's stress-free phases are searched twice, the second time harder. So a lower form may remain.", "Another quasi-random arrangement of the dopants changed 84 energies between phases by 24% on average, and 28 meV per formula unit at most."], "energy_over_the_polar_phase_meV_per_formula_unit": {"monoclinic (P2₁/c)": {"r²SCAN+rVV10": -32.1, "r²SCAN": -46.5, "PBEsol": -47.4, "LDA": -37.3, "HSE06": -51.6, "methods_agree_on_the_sign": "yes"}, "antipolar orthorhombic (Pbca)": {"r²SCAN+rVV10": -16.4, "r²SCAN": -13.2, "PBEsol": -13.6, "LDA": -15.1, "HSE06": -13.0, "methods_agree_on_the_sign": "yes"}, "tetragonal (P4₂/nmc)": {"r²SCAN+rVV10": 64.5, "r²SCAN": 62.7, "PBEsol": 60.4, "LDA": 56.2, "HSE06": 60.6, "methods_agree_on_the_sign": "yes"}, "best-oriented polar": {"r²SCAN+rVV10": 0.0, "r²SCAN": 0.0, "PBEsol": 0.0, "LDA": 0.0, "HSE06": 0.0, "methods_agree_on_the_sign": "too close to tell"}}, "lowest_of_these": {"r²SCAN+rVV10": "monoclinic", "r²SCAN": "monoclinic", "PBEsol": "monoclinic", "LDA": "monoclinic", "HSE06": "monoclinic"}, "changes": {"from": "HfO2 with Ca on 3.12% of the cation sites and compensating vacancies on 1.56% of the O sites, stress-free", "the monoclinic (P2₁/c) phase's energy over that of the polar phase in the film's named orientation, in meV per formula unit": {"r²SCAN+rVV10": 6.3, "r²SCAN": 9.0, "PBEsol": 7.1, "LDA": 5.9, "HSE06": 12.9, "methods_agree_on_the_sign": "yes"}, "the antipolar orthorhombic (Pbca) phase's energy over that of the polar phase in the film's named orientation, in meV per formula unit": {"r²SCAN+rVV10": 1.3, "r²SCAN": 1.3, "PBEsol": 1.2, "LDA": 1.1, "HSE06": -0.7, "methods_agree_on_the_sign": "too close to tell"}, "the tetragonal (P4₂/nmc) phase's energy over that of the polar phase in the film's named orientation, in meV per formula unit": {"r²SCAN+rVV10": 7.1, "r²SCAN": 10.6, "PBEsol": 7.1, "LDA": 10.7, "HSE06": 6.5, "methods_agree_on_the_sign": "yes", "note": "The other case's record lists a doubt on this."}, "the polar phase's gap, in eV": {"r²SCAN+rVV10": -0.01, "r²SCAN": -0.01, "PBEsol": 0.0, "LDA": 0.0, "HSE06": 0.0, "methods_agree_on_the_sign": "too close to tell"}, "the polar phase's last filled and first empty levels, in eV": {"HSE06": [0.0, 0.0]}}, "phases": {"polar orthorhombic (Pca2₁)": {"search": "PET-MAD relaxed 17 starts, of which 17 kept this phase, and r²SCAN+rVV10 refined 1.", "r²SCAN+rVV10": {"a_b_c_A": [5.235, 5.021, 5.063], "volume_per_cation_site_A3": 33.28, "by_element": {"Ca": {"coordination": 5.9, "bond_A": 2.292, "bader_charge_e": 1.58}, "Hf": {"coordination": 6.7, "bond_A": 2.128, "bader_charge_e": 2.73}, "O": {"coordination": 3.4, "bond_A": 2.13, "bader_charge_e": -1.37}}, "mean_anion_shifts_from_fluorite_A": {"tetragonal_along_a": 0.342, "polar_along_c": 0.276, "antipolar_along_c": 0.277}, "mean_stress_in_the_plane_GPa": 0.0, "rms_shift_from_the_pure_phase_A": 0.08}, "r²SCAN": {"a_b_c_A": [5.251, 5.034, 5.078]}, "PBEsol": {"a_b_c_A": [5.232, 5.021, 5.062]}, "LDA": {"a_b_c_A": [5.185, 4.981, 5.017]}, "gap_eV": {"r²SCAN+rVV10": 4.04, "r²SCAN": 4.13, "PBEsol": 3.64, "LDA": 3.59, "HSE06": 5.21}, "lowest_sites_found": [{"what": "anion vacancy", "bonded_sites": ["Ca", "Hf", "Hf"], "nearest_dopant_A": 2.0}]}, "monoclinic (P2₁/c)": {"search": "PET-MAD relaxed 20 starts, of which 20 kept this phase, and r²SCAN+rVV10 refined 3.", "r²SCAN+rVV10": {"a_b_c_A": [5.235, 5.021, 5.26], "angles_deg": [98.7, 90.0, 90.0], "volume_per_cation_site_A3": 34.17, "by_element": {"Ca": {"coordination": 5.9, "bond_A": 2.265, "bader_charge_e": 1.57}, "Hf": {"coordination": 6.6, "bond_A": 2.122, "bader_charge_e": 2.72}, "O": {"coordination": 3.4, "bond_A": 2.125, "bader_charge_e": -1.36}}, "mean_stress_in_the_plane_GPa": -0.9}, "r²SCAN": {"a_b_c_A": [5.251, 5.034, 5.29], "angles_deg": [98.8, 90.0, 90.0]}, "PBEsol": {"a_b_c_A": [5.232, 5.021, 5.274], "angles_deg": [99.0, 90.0, 90.0]}, "LDA": {"a_b_c_A": [5.185, 4.981, 5.225], "angles_deg": [99.0, 90.0, 90.0]}, "gap_eV": {"r²SCAN+rVV10": 4.29, "r²SCAN": 4.39, "PBEsol": 3.87, "LDA": 3.79, "HSE06": 5.45}, "last_filled_and_first_empty_levels'_shifts_from_the_polar_phase_eV": {"HSE06": [-0.05, 0.19]}, "lowest_sites_found": [{"what": "anion vacancy", "bonded_sites": ["Ca", "Hf", "Hf"], "nearest_dopant_A": 2.1}]}, "antipolar orthorhombic (Pbca)": {"search": "PET-MAD relaxed 18 starts, of which 18 kept this phase, and r²SCAN+rVV10 refined 2.", "r²SCAN+rVV10": {"a_b_c_A": [5.235, 5.021, 5.057], "volume_per_cation_site_A3": 33.24, "by_element": {"Ca": {"coordination": 6.0, "bond_A": 2.302, "bader_charge_e": 1.58}, "Hf": {"coordination": 6.7, "bond_A": 2.133, "bader_charge_e": 2.73}, "O": {"coordination": 3.4, "bond_A": 2.134, "bader_charge_e": -1.37}}, "mean_stress_in_the_plane_GPa": 1.7}, "r²SCAN": {"a_b_c_A": [5.251, 5.034, 5.072]}, "PBEsol": {"a_b_c_A": [5.232, 5.021, 5.056]}, "LDA": {"a_b_c_A": [5.185, 4.981, 5.011], "angles_deg": [89.9, 89.9, 90.0]}, "gap_eV": {"r²SCAN+rVV10": 4.3, "r²SCAN": 4.49, "PBEsol": 3.86, "LDA": 3.77, "HSE06": 5.45}, "last_filled_and_first_empty_levels'_shifts_from_the_polar_phase_eV": {"HSE06": [-0.09, 0.16]}, "lowest_sites_found": [{"what": "anion vacancy", "bonded_sites": ["Ca", "Hf", "Hf"], "nearest_dopant_A": 2.0}]}, "tetragonal (P4₂/nmc)": {"search": "PET-MAD relaxed 17 starts, of which 17 kept this phase, and r²SCAN+rVV10 refined 1.", "r²SCAN+rVV10": {"a_b_c_A": [5.235, 5.021, 5.061], "angles_deg": [89.9, 89.9, 90.0], "volume_per_cation_site_A3": 33.26, "by_element": {"Ca": {"coordination": 6.5, "bond_A": 2.326, "bader_charge_e": 1.58}, "Hf": {"coordination": 6.4, "bond_A": 2.127, "bader_charge_e": 2.73}, "O": {"coordination": 3.2, "bond_A": 2.13, "bader_charge_e": -1.37}}, "mean_stress_in_the_plane_GPa": 0.4, "rms_shift_from_the_pure_phase_A": 0.17, "share_of_Hf_and_Zr_with_eight_bonds_of_those_that_vacancies_allow": 0.88}, "r²SCAN": {"a_b_c_A": [5.251, 5.034, 5.088], "angles_deg": [90.7, 89.0, 90.0]}, "PBEsol": {"a_b_c_A": [5.232, 5.021, 5.058], "angles_deg": [90.0, 89.8, 90.0]}, "LDA": {"a_b_c_A": [5.185, 4.981, 5.008], "angles_deg": [89.6, 90.0, 90.0]}, "gap_eV": {"r²SCAN+rVV10": 4.64, "r²SCAN": 4.83, "PBEsol": 4.16, "LDA": 4.1, "HSE06": 5.8}, "last_filled_and_first_empty_levels'_shifts_from_the_polar_phase_eV": {"HSE06": [-0.06, 0.53]}, "lowest_sites_found": [{"what": "anion vacancy", "bonded_sites": ["Ca", "Hf", "Hf", "Hf"], "nearest_dopant_A": 2.1}]}, "non-polar orthorhombic (Pbcn)": {"search": "PET-MAD relaxed 19 starts, of which 17 kept this phase, and r²SCAN+rVV10 refined 1.", "not_found": "In r²SCAN+rVV10 it relaxed to a structure nearer to the monoclinic phase. It ended 0.12 Å rms from the pure monoclinic phase, with 0 atoms over 0.7 Å from its sites, and 17% of the way to the tetragonal phase. That end lies at -3.6 meV per formula unit from the polar phase."}, "best-oriented polar": {"search": "PET-MAD relaxed 18 starts, of which 18 kept this phase, and r²SCAN+rVV10 refined 2.", "r²SCAN+rVV10": {"a_b_c_A": [5.235, 5.021, 5.063], "volume_per_cation_site_A3": 33.28, "by_element": {"Ca": {"coordination": 5.9, "bond_A": 2.292, "bader_charge_e": 1.58}, "Hf": {"coordination": 6.7, "bond_A": 2.128, "bader_charge_e": 2.73}, "O": {"coordination": 3.4, "bond_A": 2.13, "bader_charge_e": -1.37}}, "mean_stress_in_the_plane_GPa": 0.0}, "r²SCAN": {"a_b_c_A": [5.251, 5.034, 5.078]}, "PBEsol": {"a_b_c_A": [5.232, 5.021, 5.062]}, "LDA": {"a_b_c_A": [5.185, 4.981, 5.017]}, "gap_eV": {"r²SCAN+rVV10": 4.04, "r²SCAN": 4.13, "PBEsol": 3.64, "LDA": 3.59, "HSE06": 5.21}, "last_filled_and_first_empty_levels'_shifts_from_the_polar_phase_eV": {"HSE06": [0.0, 0.0]}}}, "r²SCAN+rVV10_structure_of_the_polar_phase": {"cell_A": [[10.47, 0.0, 0.0], [0.0, 10.042, 0.0], [-0.011, 0.014, 10.127]], "fractional_positions": {"Ca": "0.0120 0.0077 0.0053", "Hf": "0.0179 0.0095 0.4982; 0.9854 0.2407 0.2475; 0.9854 0.2408 0.7507; 0.0165 0.5129 0.0025; 0.0186 0.5047 0.4963; 0.9850 0.7414 0.2534; 0.9904 0.7327 0.7319; 0.2326 0.0105 0.2505; 0.2318 0.0096 0.7520; 0.2635 0.2392 0.9985; 0.2670 0.2399 0.4998; 0.2348 0.5098 0.2488; 0.2346 0.5066 0.7517; 0.2676 0.7446 0.9994; 0.2699 0.7435 0.5000; 0.5174 0.0111 0.9992; 0.5183 0.0106 0.4992; 0.4827 0.2416 0.2495; 0.4838 0.2402 0.7490; 0.5112 0.5051 0.0014; 0.5169 0.5085 0.5018; 0.4824 0.7425 0.2515; 0.4838 0.7427 0.7499; 0.7364 0.0137 0.2463; 0.7366 0.0115 0.7469; 0.7673 0.2425 0.9996; 0.7686 0.2414 0.4996; 0.7339 0.5062 0.2536; 0.7342 0.5085 0.7537; 0.7485 0.7369 0.0107; 0.7650 0.7426 0.5015", "O": "0.1360 0.1510 0.1297; 0.1184 0.1469 0.3761; 0.1328 0.1436 0.6228; 0.1260 0.1571 0.8694; 0.0658 0.4151 0.1808; 0.1854 0.4099 0.4292; 0.0679 0.4111 0.6786; 0.1852 0.4162 0.9347; 0.1327 0.6497 0.1237; 0.1189 0.6447 0.3748; 0.1354 0.6436 0.6216; 0.1114 0.6472 0.8721; 0.0714 0.9086 0.2026; 0.1885 0.9141 0.4389; 0.0638 0.9108 0.6835; 0.1834 0.9021 0.9217; 0.3843 0.1049 0.1234; 0.3691 0.1058 0.3749; 0.3844 0.1055 0.6243; 0.3694 0.1026 0.8747; 0.3180 0.3417 0.1807; 0.4354 0.3396 0.4323; 0.3172 0.3399 0.6808; 0.4333 0.3386 0.9286; 0.3829 0.6055 0.1263; 0.3680 0.6057 0.3755; 0.3846 0.6051 0.6259; 0.3644 0.6071 0.8754; 0.3202 0.8424 0.1791; 0.4360 0.8411 0.4296; 0.3183 0.8400 0.6803; 0.4397 0.8398 0.9312; 0.6307 0.1469 0.1233; 0.6195 0.1453 0.3728; 0.6336 0.1468 0.6232; 0.6165 0.1445 0.8740; 0.5664 0.4097 0.1813; 0.6840 0.4104 0.4319; 0.5686 0.4120 0.6840; 0.6851 0.4160 0.9335; 0.6283 0.6419 0.1309; 0.6165 0.6462 0.3786; 0.6357 0.6452 0.6292; 0.6114 0.6432 0.8790; 0.5745 0.9057 0.1746; 0.6862 0.9105 0.4275; 0.5692 0.9104 0.6787; 0.6985 0.9112 0.9283; 0.8746 0.1161 0.1293; 0.8699 0.1037 0.3753; 0.8845 0.1062 0.6229; 0.8622 0.1156 0.8689; 0.8185 0.3456 0.1791; 0.9340 0.3395 0.4281; 0.8163 0.3425 0.6781; 0.9303 0.3523 0.9241; 0.8789 0.6075 0.1243; 0.8661 0.6061 0.3757; 0.8842 0.6003 0.6236; 0.8676 0.6422 0.8770; 0.8275 0.8484 0.1649; 0.9352 0.8360 0.4360; 0.8215 0.8408 0.6828"}}, "notes_on_the_results": {"doubts": ["Of the Hf and Zr that could have eight bonds in the tetragonal cell, fewer keep them in r²SCAN (37%) than in r²SCAN+rVV10 (88%). So that cell has distorted there, and part of the difference between the functionals is one of structure."]}, "run_times": ["one phase's search with PET-MAD, and its r²SCAN+rVV10 relaxations in our DFT code, 10 runs (95 atoms): 480 to 2,834 s each on 4 vCPUs (AMD EPYC).", "tighter r²SCAN+rVV10 relaxations of the phases in our DFT code, 6 runs (95 atoms): 75 to 170 s each on 8 vCPUs (AMD EPYC, Intel Xeon).", "one phase's r²SCAN+rVV10 relaxations in our DFT code as a clamped film, with starts and steps from PET-MAD, 6 runs (95 atoms): 102 to 595 s each on 8 vCPUs (AMD EPYC, Intel Xeon).", "r²SCAN+rVV10 single points in our DFT code, with a search for lower electronic states and Bader charges (95 atoms): 1,929 s on 8 vCPUs (Intel Xeon).", "the phases, bands and saddle relaxed again in r²SCAN, in our DFT code, with steps from PET-MAD (95 atoms): 5,005 s on 8 vCPUs (Intel Xeon).", "tighter r²SCAN relaxations of the phases in our DFT code (95 atoms): 524 s on 8 vCPUs (AMD EPYC).", "r²SCAN single points in our DFT code, with a search for lower electronic states (95 atoms): 1,441 s on 8 vCPUs (Intel Xeon).", "the phases, bands and saddle relaxed again in PBEsol, in our DFT code, with steps from PET-MAD (95 atoms): 4,694 s on 8 vCPUs (Intel Xeon).", "tighter PBEsol relaxations of the phases in our DFT code (95 atoms): 615 s on 8 vCPUs (Intel Xeon).", "PBEsol single points in our DFT code, with a search for lower electronic states (95 atoms): 386 s on 8 vCPUs (Intel Xeon).", "the phases, bands and saddle relaxed again in LDA, in our DFT code, with steps from PET-MAD (95 atoms): 3,377 s on 8 vCPUs (Intel Xeon).", "tighter LDA relaxations of the phases in our DFT code (95 atoms): 207 s on 8 vCPUs (AMD EPYC).", "LDA single points in our DFT code, with a search for lower electronic states (95 atoms): 555 s on 8 vCPUs (Intel Xeon).", "HSE06 single points in our DFT code, with a search for lower electronic states (95 atoms): 4,312 s on 16 vCPUs (Intel Xeon).", "r²SCAN+rVV10 single points in our DFT code, with a search for lower electronic states (95 atoms): 215 s on 8 vCPUs (Intel Xeon)."]}